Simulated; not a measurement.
{"formula": "YZr2Ir3", "space_group": "P4/mmm", "property": "magnetic moments under pressure", "method": {"name": "r²SCAN, from cells of slightly less and more volume with the shape and atoms relaxed, at 0 K", "program": "dft", "known_error": "In our tests of r²SCAN on three strongly magnetic metals, the net moment's fall with pressure was within 12% of the measured one in two of them, but three times too small in YFe₂, and in 29 crystals whose d ln m/d ln V was 1 or more, another meta-GGA found no magnetic order in half, and typically differed by a factor of two in the rest."}, "notes": ["The values leave out spin–orbit coupling."], "caution": "Some of these results are doubtful; see the notes after them.", "values": {"log_moment_slope_with_log_volume": null, "hydrostatic_bulk_modulus_GPa": 156}, "structure": {"cell": {"a": 3.252, "c": 10.603}, "sites": [["Y", "1a", 0, 0, 0], ["Zr", "2g", 0, 0, 0.3383], ["Ir", "1d", 0.5, 0.5, 0.5], ["Ir", "2h", 0.5, 0.5, 0.1936]], "relaxed_in": "r²SCAN", "starting_structure": "a calculated one from the Alexandria database"}, "ground_state": {"method": "r²SCAN", "program": "dft", "energy_above_hull_meV_per_atom": 58, "magnetic_order": "antiferromagnetic", "kind_of_order_is_decided_in_this_method": false}, "notes_on_the_results": {"notes": ["With 2% less and more volume (steps of 0.02 in ln V), and the shape and atoms relaxed, in the same magnetic order, the pressure changes by +3.16 and −3.06 GPa, which is a bulk modulus of 156 GPa. Each 1% of volume changes a by 0.44% and c by 0.11%.", "The moments are too weak for a slope, at 0.049 μB per atom. From the squeezed cell to the stretched one, the integral of the spin density's size is 0.000, 0.049 and 0.053 μB per atom.", "In this method a strain lowers the structure's energy, so it is mechanically unstable, and these results are for it with its symmetry kept.", "The remaining notes are on the crystal's structure and ground state.", "The magnetic order is undecided, since the lowest states are too close to rank with confidence. Only some starts reach its moments, and DFT often gives such a metal moments that the real one lacks, so this one's may not be real.", "The moments vanish in a run with spin–orbit coupling, so the magnetic order that is given may exist only without it."]}, "run_times": {"this_property": ["r²SCAN relaxation in a fixed cell, 8 runs (6 atoms, 768 k-points, spin-polarised): from 18 s (4 steps) to 72 s (3 steps) on 16 vCPUs, summing to 5.4 min."]}}